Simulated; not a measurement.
{"property": "adsorption energy", "adsorbate": "BF3", "adsorbate_name": "boron trifluoride", "adsorbate_formula": "BF3", "surface": "bare Mo(110)", "series": ["Adsorption of compounds of B on bare Mo(110), changing the ligands", "Adsorption of the compounds MF3 on bare Mo(110), changing the central atom M", "Adsorption of BF3 on the close-packed faces of bare metals, changing the metal", "Adsorption of BF3 on the metals, nitrides and oxides that meet in selective deposition, changing the surface"], "definition": "The energy of the slab with one adsorbate, less those of the relaxed clean slab and the free adsorbate, so that a negative one means binding. It has no zero-point, thermal or spin–orbit term.", "method": "Plane-wave PAW DFT, with a dipole correction and Gaussian smearing of 0.2 eV, extrapolated to none. r²SCAN+rVV10 relaxed the slabs at a cutoff of 570 eV with a Γ-centred 3×3 mesh. rev-vdW-DF2 and vdW-DF2 each relaxed the lowest structure and its references again, with no search of its own (so a looser form may be lower in it) and with the slab scaled to its own lattice, at 510 eV (570 for vdW-DF2). The free adsorbate is in a box, at Γ with 0.01 eV of smearing. The DFT code's cutoffs are the middle of a smooth edge, and its single points have its search for lower electronic states. The slab's runs have no spin.", "slab": "The slab was cut from the bulk crystal, with 4 atomic layers. The lowest 2 are held at the bulk's places. Its cell has 64 Mo, and one adsorbate on one side, which is 0.89 per nm².", "search": "The learned potential PET-MAD with D3 and another learned potential proposed poses from 208 starts and 48 further moves. DFT took a few steps in 10 trials, and went on to relax 2. The search was for the whole molecule, and didn't look for its reactions, whose products may lie much lower. Starts were put in contact, so a barrier may lie between the gas and a structure here.", "known_errors": "Against 16 measured energies of NH₃ and small organic molecules on Cu, Ag, Au and Pt, r²SCAN+rVV10 failed our check. It missed them by 0.22 eV on average (31% of their mean), always binding too strongly, and changes between like cases by 0.22 eV (42%). The other methods' errors in the energies were 11% in rev-vdW-DF2, 34% in vdW-DF2 and 55% in RPBE (4 cases). None of those adsorbates had B or F. Against the RPA on its own structures, on Cu, Ru, Mo and TiN, r²SCAN+rVV10 bound molecules more strongly by 0.42 eV on average (44%, in 38 cases), and atoms and radicals by 0.45 eV (12%, in 17). rev-vdW-DF2 did so by 21% and 13%. In 70 random cases, two searches that were at least as thorough as this one differed by over 0.05 eV in five (by up to 1.2 eV, or about 50%), and in a sixth only one of them found a minimum with the molecule whole. So a lower structure is missed in a few per cent or more. In 25 cases, 1.3 to 2 times the area moved the energy by 0.02 eV on average (1%), and 0.19 at most. On ten metallic faces two more held layers moved CO's and O's energies by 0.06 eV on average (2%), and by 0.13 at most.", "adsorption_energy_eV": {"r²SCAN+rVV10": -0.89, "rev-vdW-DF2": -0.65, "vdW-DF2": -0.27}, "agreement": "The 3 functionals agree on the sign. They span 0.62 eV, or 70% of r²SCAN+rVV10's value.", "log10_of_the_desorption_rate_per_s": {"about": "Only an estimate, which takes the binding energy for the barrier. Its prefactor of 1e16 per second is assumed, and could be off by two or three powers of ten. Each 0.1 eV of error in the energy is about another, and r²SCAN+rVV10 mostly binds too strongly, so the true rate is probably higher, and may lie outside the range. A reaction may come first.", "150 °C": {"r²SCAN+rVV10": 5, "range_over_the_functionals": [5, 13]}, "300 °C": {"r²SCAN+rVV10": 8, "range_over_the_functionals": [8, 14]}}, "in_r²SCAN+rVV10": {"geometry": {"about": "A bond here is a distance within 0.4 Å of the sum of two covalent radii, or 0.3 Å with H.", "binding": "Its B is bonded to 3 Mo of the surface; 3 of its F are each bonded to 1 Mo of the surface.", "bonds_to_the_surface": {"adsorbate B (which had bonds to 3 F) to surface Mo": {"ang": [2.47, 2.57, 2.57], "bond_index_ICOBI": [0.29, 0.23, 0.23]}, "adsorbate F (which had bonds to 1 B) to surface Mo": {"ang": [2.33, 2.33, 2.42], "bond_index_ICOBI": [0.14, 0.14, 0.11]}}, "height_of_its_lowest_B_over_the_outermost_Mo_ang": 1.96, "its_most_changed_bonds_free_and_adsorbed_ang": {"B–F": [[1.311, 1.407], [1.311, 1.407], [1.311, 1.392]]}, "angles_free_and_adsorbed_deg": {"at its bonded B": [[120.0, 120.0, 120.0], [110.9, 111.3, 111.3]]}, "largest_move_in_the_slab_but_for_H_ang": {"Mo": 0.07}, "shortest_distance_to_its_periodic_images_ang": 8.59}, "parts_of_the_energy_eV": {"straining_the_slab": 0.08, "straining_the_adsorbate": 1.69, "joining_the_two_in_those_shapes": -2.66}, "rVV10's_term_within_the_whole_eV": -0.27, "bader_charges_e": {"net_on_the_adsorbate's_atoms": -0.84, "at_its_closest_bonds_before_and_after": {"adsorbate B (which had bonds to 3 F)": [2.51, 1.72], "adsorbate F (which had bonds to 1 B)": [-0.84, -0.85], "surface Mo": [-0.07, 0.19]}}, "dipole_of_the_free_adsorbate_debye": 0.0, "work_function_clean_and_covered_eV": [4.74, 4.84], "d_band_centre_of_the_clean_site_from_the_fermi_level_eV": {"Mo": -0.22}, "vibrations": {"about": "Harmonic and unscaled. The slab is fixed but for atoms bonded to the adsorbate (unless 6.5 or more times as heavy as their partner), so some modes are partly the slab's. The zero-point change is with all of it fixed. The adsorbed list has only modes with over 12% of their kinetic energy on the adsorbate. Modes against the surface are rough, and those under 100 cm⁻¹ aren't listed.", "free_per_cm": [1465, 1461, 886, 684, 477, 476], "adsorbed_per_cm": [1050, 1009, 784, 595, 398, 392, 243, 204, 200, 161, 160, 151, 144, 129, 119, 106], "change_of_zero_point_energy_on_adsorption_eV": -0.02}, "structure": {"about": "In Å, from the slab's nearest atom, with z along the outward normal.", "cell_ang": [[10.891, 0.0, 0.0], [-3.63, 10.268, 0.0], [0.0, 0.0, 24.0]], "adsorbate": ["B 0.32 1.71 1.89", "F -0.75 2.47 2.37", "F 1.55 2.26 2.30", "F 0.22 0.37 2.29"], "nearest_atoms_of_the_slab": ["Mo 0.00 0.00 0.00", "Mo 1.83 2.59 0.00", "Mo -0.93 2.60 -0.04", "Mo 2.76 -0.01 -0.10", "Mo -3.65 2.58 -0.08", "Mo -1.82 5.16 -0.08", "Mo -2.74 0.01 -0.08", "Mo 0.90 5.17 -0.08", "Mo 0.91 -2.56 -0.08", "Mo 4.54 2.58 -0.08"]}}, "as_the_other_functionals_relaxed_it": {"rev-vdW-DF2": {"lattice_longer_by_percent": 0.1, "bond_from_its_B_to_Mo_ang": 2.48}, "vdW-DF2": {"lattice_longer_by_percent": 2.7, "binding": "Its B is bonded to 3 Mo of the surface; 2 of its F are each bonded to 1 Mo of the surface.", "bond_from_its_B_to_Mo_ang": 2.57}}, "orbital_levels_from_the_vacuum_eV": {"about": "An empty level within 1.2 eV of the vacuum is left out.", "r²SCAN+rVV10": {"free_adsorbate": {"highest_filled": -10.54}}}, "runs_below": "They are those on the slab with its adsorbate, and any that ran out of memory. The references' had like inputs, and are left out with their warnings. The first steps were stopped after six on purpose, which the DFT code can call a failure.", "run_times": ["relaxations with a learned potential, and not DFT (68 atoms): 8 s on one shared H100.", "search for poses with the learned potential PET-MAD-S 1.6.0 and D3 (68 atoms): 520 s on 16 vCPUs (Intel Xeon).", "r²SCAN+rVV10 first steps from several poses in the DFT code, 3 runs (68 atoms): 1,069 to 1,781 s each on 8 vCPUs (AMD EPYC, Intel Xeon).", "r²SCAN+rVV10 relaxation, 2 runs (68 atoms): 366 to 781 s each on 8 vCPUs (AMD EPYC, Intel Xeon).", "r²SCAN+rVV10 forces at displaced structures, for vibrations, in the DFT code (68 atoms): 8,644 s on 8 vCPUs (AMD EPYC).", "run in the DFT code that needed more memory: 703 s on 8 vCPUs (Intel Xeon).", "r²SCAN+rVV10 single point (68 atoms): 401 s on 16 vCPUs (AMD EPYC).", "rev-vdW-DF2 relaxation (68 atoms): 170 s on 8 vCPUs (AMD EPYC).", "rev-vdW-DF2 single point (68 atoms): 154 s on 8 vCPUs (AMD EPYC).", "vdW-DF2 relaxation (68 atoms): 487 s on 8 vCPUs (AMD EPYC).", "vdW-DF2 single point (68 atoms): 143 s on 8 vCPUs (AMD EPYC)."]}